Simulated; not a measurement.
{"film": "amorphous In–Ga–Zn oxide (In:Ga:Zn = 1:3:2)", "defect": "one added H", "method": "Plane-wave PAW DFT in VASP 6.6.1, with the potentials In_d, Ga_d_GW, Zn, O and H, at 450 eV, in a periodic amorphous cell of about 72 metal atoms, made self-consistent at the one k-point (¼, ¼, ¼). Each run begins with a rough one in PBEsol, which in a charged cell gives a BRMIX warning, as it starts from neutral atoms. Every run is a single point at a structure that r²SCAN relaxed in our DFT code, in a cell that a learned potential had quenched. A defect's structure is a minimum from a search about one site. It needn't be the lowest there, nor its charge the stable one. The cell has one defect for about 100 O, and a uniform background cancels any charge. Its O are matched to the perfect film's by the least movement, which also names any vacant site, and a distance from the defect is from the nearest of that site and its H. r²SCAN and LAK are meta-GGAs, and HSE06 is a screened hybrid. A quadrupole coupling, as NMR sees it, is C_Q = eQV_zz/h, where V_zz is the largest principal value in size of the electric field gradient at the nucleus, with the atoms at rest and no spin. η is that tensor's asymmetry, from 0 to 1, and near 1 the sign of C_Q means little. Q is 2.85783 for ²H, −25.58 for ¹⁷O, 772 for ¹¹⁵In, 107 for ⁷¹Ga and 122 for ⁶⁷Zn, in mb (Pyykkö, Mol. Phys. 116, 1328, 2018), the last good to 8%. The cores are frozen, so their polarisation is left out. The atoms described are any H, any hydroxyl's O, the nearest metal to any H on metal and, where electrons are trapped, the nearby metal or pair of metals whose spheres gain most s electrons in r²SCAN. Beside an H, those must also match the metals that hold the electrons in our DFT code. If that leaves no O or no metal, the most changed one is added, which is that within 4 Å whose 1s level the defect moves most, up or down. In, Ga and Zn count as bonded to O within 2.65, 2.35 and 2.5 Å, and to H within 2.45, 2.2 and 2.25, and H to O within 1.3.", "film's_making": "The film is modelled by 8 cubic, periodic and stoichiometric cells of 168 atoms, with no surface and no hydrogen of their own. A learned potential cooled each from a melt, at 10 K/ps from 1,900 to 700 K, at no pressure. r²SCAN relaxed the cells to zero pressure, though a cube keeps a shear stress of about 1 GPa, and aged them: it put a vacancy (neutral, and +2) or a proton at each O, or a hydride beside each metal atom, relaxed, undid that and relaxed again, and kept any form that was over 0.04 eV lower with no O–O or metal–metal bond. A wider search can still find lower ones. A sputtered or ALD film isn't made so, and its structure may differ.", "known_errors": "Against PySCF's r²SCAN with all electrons in 11 small molecules, the gradients at In, Ga and Zn were on average 10 to 12% too small with the usual potentials, and 2 to 4% with semicore ones, which free the next s and p shells. With either they were about 4% too small at O, and 3% too large at H. In four cells of amorphous InGaZnO₄, semicore potentials raised In's by 10%, Ga's by 9% and Zn's by 4%. No value here is corrected for that. In five defects' cells with the usual potentials, a cutoff of 600 eV or four k-points moved an element's in r²SCAN by under 1% on average. No larger cell was tried, and no second code has repeated a film.", "lab_check": "Against seven measured couplings of Zn, Ga and O in crystalline oxides and hydroxides, r²SCAN's median miss was 20%, which misses our bar of 15%, LAK's 20% and HSE06's 18%. r²SCAN's were 20 to 26% too small at three Ga, 43% at the one Zn, and up to 17% too large at three O. With semicore potentials, which we tried afterwards, its median miss was 18%. We found none at In or H, or in a film.", "series": "Quadrupole couplings: added H atoms in amorphous In–Ga–Zn oxide (In:Ga:Zn = 1:3:2)", "cell": {"name": "cell 5, site 123", "atoms_with_no_defect": "In12 Ga36 Zn24 O96", "side_Å": 12.89, "film's_density_g/cm³": 5.48}, "charge": "−1", "hydrogen_is": "a hydroxyl", "atoms_within_4_Å_of_the_defect_or_described_below,_by_their_numbers_in_this_cell,_xyz_in_Å": "H 168: 0.00 0.00 0.00; O 136: 0.77 0.36 -0.46; O 128: -1.83 -0.93 -0.79; Ga 31: 1.58 1.77 0.51; Zn 66: 0.10 1.59 -2.14; Ga 34: -0.92 -1.31 -2.37; O 76: -1.49 2.24 -1.11; O 145: -0.21 -2.39 1.76; O 143: 2.21 -2.19 0.27; In 6: -3.05 0.67 -0.29; O 123: -0.09 -2.77 -1.58; In 3: -1.43 -2.85 0.14; O 118: 0.03 -0.05 -3.22; O 108: 2.80 0.48 1.63; Ga 45: 3.29 -0.69 0.30; O 106: 1.10 3.02 -1.03; Ga 23: 0.07 2.63 2.25; O 91: 3.28 0.47 -1.14; O 107: -3.17 -0.01 1.75; Ga 35: 1.56 -2.84 1.90; Ga 38: -0.51 3.84 -0.22", "about_this_form": ["Its H is bonded as at charge +1, and metals nearby trap the two further electrons. Except in Ga-rich films with no In, such forms nearly always lie over their site's form at +1 in HSE06, even with the Fermi level at the conduction edge.", "The film doesn't go back once this defect is undone, so its changes include a lasting rearrangement."], "nuclei": [{"nucleus": "²H of atom 168", "is": "a hydroxyl's H", "neighbours_(and_how_many_O_each_metal_has)": "nearest O at 0.966 and 2.20 Å; its O has Ga at 1.89 Å (4 O), Zn at 2.19 Å (5 O)", "C_Q_MHz": {"r²SCAN": 0.302, "LAK": 0.302, "HSE06": 0.303}, "η": {"r²SCAN": 0.04, "LAK": 0.04, "HSE06": 0.04}}, {"nucleus": "¹⁷O of atom 136", "is": "a hydroxyl's O", "neighbours_(and_how_many_O_each_metal_has)": "Ga at 1.89 Å (4 O), Zn at 2.19 Å (5 O); H at 0.966 Å", "from_the_defect_Å": 0.97, "in_the_perfect_film": "Ga at 1.86 Å (5 O), Ga at 1.86 Å (5 O), Ga at 2.05 Å (6 O)", "moved_from_there_Å": 2.29, "in_the_perfect_film_in_r²SCAN": {"C_Q_MHz": 4.56, "η": 0.95}, "C_Q_MHz": {"r²SCAN": -6.97, "LAK": -7.19, "HSE06": -7.05}, "η": {"r²SCAN": 0.69, "LAK": 0.63, "HSE06": 0.68}}, {"nucleus": "⁷¹Ga of atom 23", "is": "a metal with a share of the trapped electrons", "neighbours": "O at 1.89, 1.90 and 1.99 Å; nearest metal Ga at 2.45 Å", "from_the_defect_Å": 3.46, "in_the_perfect_film": "O at 1.86, 1.89, 1.90, 2.00 and 2.08 Å; nearest metal Ga at 2.90 Å", "moved_from_there_Å": 0.73, "s_electrons_gained_in_r²SCAN": 0.18, "in_the_perfect_film_in_r²SCAN": {"C_Q_MHz": 11.8, "η": 0.66}, "C_Q_MHz": {"r²SCAN": 31.9, "LAK": 32.3, "HSE06": 32.9}, "η": {"r²SCAN": 0.82, "LAK": 0.87, "HSE06": 0.83}}, {"nucleus": "⁷¹Ga of atom 31", "is": "a metal with a share of the trapped electrons", "neighbours": "O at 1.89, 1.91, 2.04 and 2.10 Å; nearest metal Ga at 2.45 Å", "from_the_defect_Å": 2.42, "in_the_perfect_film": "O at 1.86, 1.86, 1.91, 2.06 and 2.07 Å; nearest metal Ga at 2.90 Å", "moved_from_there_Å": 0.43, "s_electrons_gained_in_r²SCAN": 0.06, "in_the_perfect_film_in_r²SCAN": {"C_Q_MHz": 12.4, "η": 0.67}, "C_Q_MHz": {"r²SCAN": -18.4, "LAK": -17.7, "HSE06": -18.5}, "η": {"r²SCAN": 0.66, "LAK": 0.82, "HSE06": 0.75}}], "other_atoms_within_4_Å": {"columns": "the atom (and its neighbours), its distance from the defect in Å, C_Q in MHz in the perfect film in r²SCAN, the same here in r²SCAN, LAK and HSE06, and η here in r²SCAN", "rows": ["O 128 (In2Ga) 2.20 5.79 5.59 5.22 5.81 0.15", "Zn 66 (5 O, was 4 O) 2.67 31.6 19.4 20.0 19.7 0.88", "Ga 34 (4 O) 2.86 -13.5 -16.6 -16.6 -17.3 0.61", "O 76 (InGaZn2) 2.91 2.08 -2.44 -2.36 -2.55 0.64", "O 145 (InGaZn) 2.98 5.56 5.28 4.81 5.52 0.46", "O 143 (Ga3) 3.12 5.54 6.25 5.89 6.41 0.16", "In 6 (5 O) 3.14 -272 -284 -283 -300 0.76", "O 123 (InGa2) 3.19 2.49 2.68 2.48 2.81 0.81", "In 3 (5 O) 3.19 -124 -118 -115 -124 0.83", "O 118 (Ga2Zn) 3.22 5.46 5.88 5.44 6.08 0.62", "O 108 (In2Ga2) 3.28 1.50 -2.03 -1.92 -2.11 0.55", "Ga 45 (4 O) 3.37 19.6 12.2 12.1 12.4 0.25", "O 106 (InGa2Zn) 3.38 2.45 3.05 3.05 3.10 0.84", "O 91 (Ga2Zn, was Ga3Zn) 3.50 2.90 3.53 3.35 3.61 0.81", "O 107 (InGaZn) 3.62 5.31 5.24 4.84 5.46 0.54", "Ga 35 (4 O) 3.76 16.5 -13.1 -13.2 -13.7 0.88", "Ga 38 (5 O, was 6 O) 3.88 9.4 16.0 16.2 16.5 0.69"]}, "run_times": ["r²SCAN ground state, with core levels and field gradients, in VASP, 2 runs (168 to 169 atoms): 504 to 748 s each on 16 vCPUs (AMD EPYC, Intel Xeon).", "LAK ground state, with core levels and field gradients, in VASP (169 atoms): 889 s on 16 vCPUs (AMD EPYC).", "HSE06 ground state, with core levels and field gradients, in VASP (169 atoms): 3,905 s on 16 vCPUs (AMD EPYC)."]}